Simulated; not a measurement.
{"formula": "Y2MnIr4Ga3", "space_group": "P-4m2", "property": "electric field gradients and quadrupole couplings", "method": {"name": "r²SCAN", "program": "dft", "known_error": "These runs use the DFT code's usual PAW data, as the ground state did."}, "notes": ["The gradients are for atoms at rest. Vzz is the tensor's principal value of largest size. A coupling is the size of eQVzz/h, for the isotope's tabulated quadrupole moment Q (Stone, IAEA, INDC(NDS)-0833, 2021). A site's number counts its element's sites in the structure's order.", "Spin–orbit coupling is left out, which can move the gradients at and beside Ir. In our tests it moved some heavy elements' by next to nothing, and Bi's in Bi₂Se₃ by over half.", "The gradients are those of the magnetic state, whose order, uneven filling of the orbitals or slight distortion can give a site a gradient or an asymmetry that the structure's symmetry forbids. Where it makes a site's atoms differ, the largest is given. An NQR line leaves out the hyperfine field of that order, which would split it.", "The remaining notes are on the crystal's structure and ground state.", "r²SCAN can give a metal moments that are too large, or that the real one lacks, and can choose the wrong order."], "caution": "Some of these results are doubtful; see the notes after them.", "structure": {"cell": {"a": 4.199, "c": 10.168}, "sites": [["Y", "2g", 0, 0.5, 0.2657], ["Mn", "1a", 0, 0, 0], ["Ir", "1c", 0.5, 0.5, 0.5], ["Ir", "1d", 0, 0, 0.5], ["Ir", "2g", 0, 0.5, 0.8665], ["Ga", "1b", 0.5, 0.5, 0], ["Ga", "2g", 0, 0.5, 0.6274]], "relaxed_in": "r²SCAN", "starting_structure": "a calculated one from the Alexandria database"}, "values": {"sites": {"Y": {"Vzz_1e21_V_per_m2": -0.62, "asymmetry": 0.8}, "Mn": {"Vzz_1e21_V_per_m2": 0.72, "asymmetry": 0.0, "isotope": "55Mn", "quadrupole_coupling_size_MHz": 5.72, "highest_NQR_line_MHz": 1.72}, "Ir1": {"Vzz_1e21_V_per_m2": 30.0, "asymmetry": 0.0, "Vzz_axis": "along c", "isotope": "191Ir", "quadrupole_coupling_size_MHz": 592, "highest_NQR_line_MHz": 296}, "Ir2": {"Vzz_1e21_V_per_m2": 28.7, "asymmetry": 0.0, "Vzz_axis": "along c", "isotope": "191Ir", "quadrupole_coupling_size_MHz": 565, "highest_NQR_line_MHz": 283}, "Ir3": {"Vzz_1e21_V_per_m2": -11.2, "asymmetry": 0.37, "Vzz_axis": "along c (towards a neighbouring Ga)", "isotope": "191Ir", "quadrupole_coupling_size_MHz": 220, "highest_NQR_line_MHz": 113}, "Ga1": {"Vzz_1e21_V_per_m2": 0.53, "asymmetry": 0.0, "isotope": "69Ga", "quadrupole_coupling_size_MHz": 2.2, "highest_NQR_line_MHz": 1.1}, "Ga2": {"Vzz_1e21_V_per_m2": -3.09, "asymmetry": 0.0, "isotope": "69Ga", "quadrupole_coupling_size_MHz": 12.8, "highest_NQR_line_MHz": 6.39}}}, "ground_state": {"method": "r²SCAN", "program": "dft", "energy_above_hull_meV_per_atom": 26, "magnetic_order": "antiferromagnetic"}, "notes_on_the_results": {"notes": ["By Löwdin's projections in the DFT code, Ir1's d orbitals hold 8.12 electrons, and dxy + dx²−y² − (dxz + dyz)/2 − dz² is −0.13, with z along the axis of Vzz; Ir2's d orbitals hold 8.12 electrons, and dxy + dx²−y² − (dxz + dyz)/2 − dz² is −0.13, with z along the axis of Vzz; Ir3's d orbitals hold 8.25 electrons, and dxy + dx²−y² − (dxz + dyz)/2 − dz² is +0.07, with z along the axis of Vzz. These counts move charge from anions to cations, so they compare only between sites with like neighbours, and to about 0.03 electron. A positive imbalance makes Vzz more positive, but uneven p orbitals, which aren't counted, often outweigh it.", "The gradient at Ir1, Ir2 and Ir3 is less sure than the known error says.", "At Y, Mn, Ga1 and Ga2, a coarser mesh of k-points may change the gradient by up to a quarter, or by 0.04 × 10²¹ V/m² where it is small.", "Where the asymmetry is near 1, Vzz's sign and axis say little."]}, "run_times": {"this_property": ["r²SCAN single point with electric field gradients (20 atoms, 512 k-points, spin-polarised): 1.9 min on 16 vCPUs (Intel Xeon).", "r²SCAN single point with electric field gradients on a coarser k-mesh as a check (20 atoms, 294 k-points, spin-polarised): 7.6 min on 4 vCPUs (Intel Xeon).", "r²SCAN single point (20 atoms, 288 k-points, spin-polarised): 93 s on 16 vCPUs (Intel Xeon).", "Together these used 86 vCPU-minutes."]}}